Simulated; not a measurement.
{"formula": "WMo3Se8", "space_group": "P-6m2", "property": "quasiparticle band gap", "method": {"name": "G₀W₀ from r²SCAN, without phonons or spin–orbit coupling, but for the values that name the coupling", "program": "dft", "known_error": "In our tests on nine chalcogenides, nitrides and silicides of early transition metals, G₀W₀ from r²SCAN missed the measured gap by 0.15 eV on average, and was usually too wide."}, "notes": ["For the gap with spin–orbit coupling, each band edge is moved as the coupling moves it in r²SCAN.", "The DFT code gives the quasiparticle levels, and our own scripts extrapolate them in plane waves and k-points and interpolate them onto a denser mesh of k-points.", "Coordinates of k are in the reciprocal axes of the conventional cell."], "values": {"band_gap_eV": 1.3, "gap_type": "indirect", "valence_top_at": "Γ", "conduction_bottom_at": "near k = (0.18, 0.18, 0)", "least_direct_gap_eV": 1.72, "least_direct_gap_at": "K", "numerical_error_eV": 0.07, "quasiparticle_weight_at_valence_top": 0.75, "quasiparticle_weight_at_conduction_bottom": 0.76, "gap_between_the_same_states_in_r²SCAN_eV": 1.0, "gap_between_the_same_states_with_bare_exchange_eV": 5.4, "band_gap_with_spin_orbit_eV": 1.26, "least_direct_gap_with_spin_orbit_eV": 1.47}, "structure": {"cell": {"a": 3.304, "c": 26.212}, "sites": [["W", "1a", 0, 0, 0], ["Mo", "1b", 0, 0, 0.5], ["Mo", "2h", "1/3", "2/3", 0.2502], ["Se", "2g", 0, 0, 0.187], ["Se", "2g", 0, 0, 0.3135], ["Se", "2h", "1/3", "2/3", 0.0635], ["Se", "2h", "1/3", "2/3", 0.4368]], "relaxed_in": "r²SCAN+rVV10", "starting_structure": "a calculated one from the Alexandria database"}, "ground_state": {"method": "r²SCAN+rVV10", "program": "dft", "energy_above_hull_meV_per_atom": 0, "band_gap_eV": 0.98, "band_gap_with_spin_orbit_eV": 0.94, "magnetic_order": "none"}, "notes_on_the_results": {"notes": ["G₀W₀ starts from r²SCAN without rVV10, whose gap on this structure is 1.00 eV.", "On 49 k-points, with the screening and the empty bands cut off at 100 eV, G₀W₀'s gap is an unconverged 1.24 eV. Extrapolating the mesh, from 25 and 49 points, changes that by −0.02 eV. Extrapolating the basis, by runs with harder PAW files and cutoffs of up to 260 eV on a coarser mesh, and by a remainder that is fitted to higher cutoffs in small cells, changes it by +0.08 eV. An edge lies between the mesh's points, where the correction is interpolated. The numerical error is about ±0.07 eV, mostly from the basis.", "The remaining notes are on the crystal's structure and ground state.", "The crystal's relaxation began in space group P3m1 with 12 atoms in the primitive cell, and ended within 0.03 Å of the higher symmetry of space group P-6m2."]}, "run_times": {"this_property": ["G₀W₀@r²SCAN quasiparticle energies with their ground state, 3 runs (12 atoms): from 22 s (9 k-points, 655 bands, 100 eV screening cutoff) to 62 s (9 k-points, 704 bands, 105 eV screening cutoff) on 4 vCPUs (AMD EPYC), summing to 2.3 min.", "G₀W₀@r²SCAN quasiparticle energies with their ground state, 3 runs (12 atoms): from 42 s (49 k-points, 655 bands, 100 eV screening cutoff) to 2.4 min (9 k-points, 2,458 bands, 260 eV screening cutoff) on 16 vCPUs (AMD EPYC), summing to 3.8 min.", "r²SCAN+rVV10 single point with band energies, 2 runs (12 atoms, 200 k-points): 27 s (bands at 2 k-points) and 32 s (bands at 13 k-points) on 4 vCPUs (AMD EPYC).", "r²SCAN single point, 2 runs (12 atoms): 11 s (49 k-points) and 19 s (242 k-points) on 4 vCPUs (AMD EPYC).", "r²SCAN single point with band energies, 3 runs (12 atoms, 49 k-points): from 10 s (bands at 3 k-points) to 25 s (bands at 47 k-points) on 4 vCPUs (AMD EPYC), summing to 51 s.", "r²SCAN+SOC single point with band energies (12 atoms, 49 k-points, with a search for the band edges over many further k-points): 14 s on 16 vCPUs (AMD EPYC).", "Together these used 84 vCPU-minutes."]}}